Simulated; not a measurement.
{"subject": "Diffusion of one N adatom on bare NiSi(010), in the setting Pnma, whose b is the shortest axis", "series": ["Adatoms on bare NiSi(010), in the setting Pnma, whose b is the shortest axis, in which the adatom changes", "N adatoms on bare faces of compounds and semiconductors, in which the substrate changes"], "substrate": "The cell has Ni₄₀Si₄₀ and one adatom, in 10.18 × 11.09 Å at 90°, and is 22.1 Å high. The slab was cut from the bulk crystal, with 5 atomic layers. The lowest 2 are held at the bulk's places. Its lattice constants are r²SCAN+rVV10's. This five-layer slab takes a (1×2) distortion of up to 0.5 Å, which is calculated and not a measured one, and an adsorbate can change it. So a structure in which the slab's atoms have moved far can count some of that gain as binding. The clean slab was relaxed in each semilocal method, also from one random shake, which found nothing lower by over 0.02 eV.", "method": {"r²SCAN+rVV10": "Plane-wave PAW in the DFT code, with a cutoff of 510 eV (the middle of a smooth one), 3 × 3 k-points centred on Γ, Gaussian smearing of 0.15 eV extrapolated to zero, and a dipole correction. Sites and saddles were run without spin, unless a test of each found a lower magnetic state. Each site and saddle is converged to 0.03 eV/Å on DFT's own forces, and each saddle's DFT curvature along its path is negative or nearly zero, unless a doubt says otherwise. Forces had an SCF tolerance of 1e-6 eV an atom, which is looser than the default. Each energy had the default, and the program's search for lower electronic states.", "rev-vdW-DF2": "Converged in the same way in the same cell, with a cutoff of 510 eV. r²SCAN+rVV10's points didn't give its barriers, so it had a search of its own, from those paths.", "RPBE": "Converged in the same way in the same cell, with a cutoff of 510 eV. r²SCAN+rVV10's points didn't give its barriers, so it had a search of its own, from those paths.", "search": "The learned potential PET-OMat-S v1.0.0 and then PET-MAD-S v1.6.0, corrected to this case's 162 r²SCAN+rVV10 points, proposed the structures. From 25 unlike places it found 34 sites and traced 102 paths between sites. Exchange with the surface's atoms isn't covered. Every energy here is DFT's, but which sites a saddle joins, and the stability of each point in other directions, rest on that corrected potential.", "left_out": "The energies have no zero-point or thermal part, and no spin–orbit coupling. The cell is neutral, and the surface has no defects but those named."}, "known_errors": ["Against 87 measured barriers on flat faces, mostly of metals, r²SCAN+rVV10's median error is 26% (0.08 eV), more often too high than too low, which misses our mark of 20%. Between cases that share an adatom or a substrate and differ by over 0.1 eV, it has the right order in 169 of 186 pairs, with a mean error of 47% of the mean difference. The measurements have errors too, and those of different laboratories sometimes differ severalfold. Only 9 of them aren't on metals (Ge(001), Si(001), TiO2(110), graphene), and there the median error is 31% (0.09 eV), or 26% in PBEsol.", "Against 26 measured adsorption energies of metal atoms, nearly all on metals, r²SCAN+rVV10's median error is 26% (0.53 eV; always guessing the measured median gives 15%), and it binds too strongly in 21. That misses our mark of 10%.", "A harder search from other starts, begun on another potential, was made for 19 random cases of this sort (4 slower ones, on the less symmetric faces above all, had not ended, and may do worse). It changed 1 of 18 barriers by over 0.03 eV (+0.12 eV), and 3 more had a value in only one of the searches. Rearranged structures are only met by chance, and it met one over 0.1 eV below the usual search's lowest in 4 of those cases. In one its lowest site was 0.1 eV (3%) lower.", "Thicker or wider slabs of this sort weren't tried with an adatom."], "meanings": "An adsorption energy is from the clean slab and the free atom, and is negative where the atom binds. A barrier for hopping is the highest saddle on the lowest route that was found from the adatom's lowest site to a copy of it, less that site's energy. A structure counts as rearranged, and not as a site, if an atom of the slab has left its place, or if the adatom lies over 2 Å below where it would touch the slab from above (by covalent radii).", "doubts": ["Some of these results are doubtful; see the notes after them."], "energies_eV": {"barrier for hopping, in the easiest direction": {"r²SCAN+rVV10": 1.807, "rev-vdW-DF2": 1.577, "RPBE": 1.591}, "barrier for hopping, in any other direction": {"r²SCAN+rVV10": 2.325, "rev-vdW-DF2": 2.131, "RPBE": 1.787}, "adsorption energy": {"r²SCAN+rVV10": -5.975, "rev-vdW-DF2": -6.173, "RPBE": -5.403}}, "agreement_between_methods": ["The barrier for hopping spans 0.230 eV among these 3 methods, or 14% of their mean size.", "The adsorption energy spans 0.770 eV among these 3 methods, or 13% of their mean size.", "They agree on the sign of each energy that more than one of them gives."], "rates_per_second": {"about": "At 25, 100, 250 and 400 °C, for crossing one copy of that saddle from the site that its barrier counts from, by transition-state theory with no tunnelling or recrossing. Every method takes r²SCAN+rVV10's prefactors, which treat the adatom alone, on a held slab, as a quantum harmonic oscillator. The prefactors haven't been checked against measurements, and an error of 0.1 eV in a barrier changes a rate 49-fold at 25 °C and 5.6-fold at 400 °C.", "hopping, in the easiest direction": {"prefactor": "1.8e13, 1.6e13, 1.5e13, 1.4e13 (from vibrations of 10.1, 14.7 and 23.1 THz at the site, and 12.0 and 20.9 THz across the saddle)", "r²SCAN+rVV10": "5.1e-18, 6.4e-12, 5.8e-5, 4.3e-1", "rev-vdW-DF2": "3.9e-14, 8.1e-9, 9.6e-3, 2.2e1", "RPBE": "2.3e-14, 5.3e-9, 7.0e-3, 1.8e1", "fastest_over_slowest": "7.7e3, 1.3e3, 1.6e2, 53"}, "hopping, in any other direction": {"prefactor": "2.3e13, 2.0e13, 1.8e13, 1.7e13 (from vibrations of 10.1, 14.7 and 23.1 THz at the site, and 13.0 and 16.6 THz across the saddle)", "r²SCAN+rVV10": "1.2e-26, 8.1e-19, 7.2e-10, 6.7e-5", "rev-vdW-DF2": "2.2e-23, 3.4e-16, 5.3e-8, 1.9e-3", "RPBE": "1.4e-17, 1.5e-11, 1.1e-4, 7.2e-1", "fastest_over_slowest": "1.2e9, 1.8e7, 1.5e5, 1.1e4"}}, "routes_in_r²SCAN+rVV10": {"barrier for hopping, in the easiest direction": "On the corrected potential the route has 6 moves, of 1.3, 0.4, 1.5, 1.3, 0.4 and 1.5 Å, and advances by (-5.1, 0.0) Å.", "barrier for hopping, in any other direction": "On the corrected potential the route has 20 moves, of 1.6, 1.4, 0.4, 0.2, 0.2, 0.7, 1.5, 0.1, 0.5, 0.1, 0.2, 0.3, 0.8, 0.2, 1.9, 1.4, 0.5, 0.1, 1.2 and 1.4 Å, and advances by (0.0, 11.1) Å. A move of under 0.3 Å is the surface's own rearrangement, such as a dimer's flip."}, "sites_and_saddles_in_r²SCAN+rVV10": {"lowest site": {"nearest_neighbours_A": "1 Si at 1.73, 1 Si at 1.75, 1 Ni at 1.98", "height_over_the_clean_slab's_outermost_atom_A": 0.51, "most_displaced_atom_of_the_slab": "Si, by 0.39 Å", "adatom's_Bader_charge_e": -2.01, "adatom's_Hirshfeld_moment_muB": 0.0, "change_in_the_work_function_eV": 0.12, "atoms_around_the_adatom_A": "N 0.00 0.00 0.00; Si 1.66 -0.33 -0.39; Si -0.95 1.39 -0.46; Ni -0.22 -1.89 -0.56; Ni -0.07 0.15 -2.24; Si -1.77 -1.39 -2.16; Si 0.82 2.30 -2.17; Ni 2.49 0.79 -2.21; Ni -2.61 0.78 -2.14; Ni 2.33 -2.50 -0.60; Ni -0.19 3.52 -0.65; Si -3.57 -0.43 -0.48; Ni 2.38 2.82 -0.62; Ni -2.78 -2.57 -0.58; Si 0.77 -3.19 -2.08; Ni -2.72 2.83 -0.59; Si 1.50 -0.48 -3.83; Si -1.05 -3.98 -0.51"}, "saddle of the hop in the easiest direction": {"energy_over_the_lowest_site_eV": 1.807, "nearest_neighbours_A": "1 Si at 1.72, 1 Ni at 1.89, 1 Ni at 2.13", "height_over_the_clean_slab's_outermost_atom_A": 0.8, "most_displaced_atom_of_the_slab": "Ni, by 1.16 Å, with its neighbours 1 N at 2.13, 1 Si at 2.22, 1 Si at 2.31, 1 Ni at 2.39, 1 Si at 2.41, 1 Ni at 2.73 Å", "adatom's_Bader_charge_e": -1.56, "adatom's_Hirshfeld_moment_muB": 0.0, "change_in_the_work_function_eV": 0.01, "adatom's_rough_share_of_the_motion_along_the_path": 0.73, "atoms_around_the_adatom_A": "N 0.00 0.00 0.00; Si -0.35 1.48 -0.80; Ni 0.50 -1.58 -0.91; Ni -1.79 -1.03 -0.50; Si 2.23 -0.14 -0.83; Ni 0.64 0.32 -2.65; Si -1.08 -1.14 -2.59; Si -3.22 0.78 -0.57; Ni -1.91 0.97 -2.61; Ni -2.10 2.85 -0.91; Si -0.65 -3.51 -0.87; Ni 0.43 3.61 -0.94; Si 1.47 2.44 -2.46; Ni 3.03 -2.27 -0.91; Si 1.47 -3.06 -2.34"}, "saddle of the hop in another direction": {"energy_over_the_lowest_site_eV": 2.325, "nearest_neighbours_A": "1 Si at 1.71, 1 Ni at 1.91, 1 Ni at 2.05", "height_over_the_clean_slab's_outermost_atom_A": 0.34, "most_displaced_atom_of_the_slab": "Ni, by 1.28 Å, with its neighbours 1 N at 2.05, 1 Si at 2.21, 1 Si at 2.32, 1 Si at 2.33, 1 Si at 2.41, 1 Ni at 2.55, 1 Ni at 2.57, 1 Ni at 2.75 Å", "adatom's_Bader_charge_e": -1.66, "adatom's_Hirshfeld_moment_muB": 0.0, "change_in_the_work_function_eV": 0.09, "adatom's_rough_share_of_the_motion_along_the_path": 0.53, "atoms_around_the_adatom_A": "N 0.00 0.00 0.00; Si 0.48 1.64 -0.15; Ni 1.62 -0.93 -0.37; Ni -1.82 0.94 -0.05; Si 0.03 -1.37 -1.85; Ni -0.76 1.92 -2.15; Si -2.40 0.22 -2.05; Si 2.65 0.32 -1.89; Ni -3.30 -1.13 -0.46; Ni 1.78 2.49 -1.85; Si -1.60 3.25 -0.29; Ni -0.82 -0.23 -3.62; Si -2.07 -3.09 -0.13; Si 0.88 1.28 -3.63; Ni 1.74 -2.98 -2.01; Ni 1.69 -0.89 -3.61; Ni -0.71 -3.56 -1.93; Si 3.34 -2.39 -0.34"}}, "in_the_other_searches": {"rev-vdW-DF2": {"lowest site": {"nearest_neighbours_A": "1 Si at 1.74, 1 Si at 1.76, 1 Ni at 1.99", "size_of_the_adatom's_moment_muB": 0.0}, "saddle of the easiest hop": {"nearest_neighbours_A": "1 Si at 1.78, 1 Si at 1.84, 1 Ni at 2.07", "size_of_the_adatom's_moment_muB": 0.0}}, "RPBE": {"lowest site": {"nearest_neighbours_A": "2 Si at 1.76, 1 Ni at 1.99", "size_of_the_adatom's_moment_muB": 0.0}, "saddle of the easiest hop": {"nearest_neighbours_A": "1 Si at 1.73, 1 Ni at 1.86, 1 Ni at 2.23", "size_of_the_adatom's_moment_muB": 0.0}}}, "clean_surface": {"work_function_eV": {"r²SCAN+rVV10": 4.83, "rev-vdW-DF2": 4.97, "RPBE": 4.65}, "top_layer's_d_band_centre_from_the_Fermi_level_eV": {"r²SCAN+rVV10": {"Ni": -1.93}}}, "free_atom": {"moment_muB": {"r²SCAN+rVV10": 3.0, "rev-vdW-DF2": 3.0, "RPBE": 3.0}}, "notes_on_the_results": {"doubts": ["The separate search in RPBE gave a lower barrier for hopping in any other direction. Its saddle isn't quite r²SCAN+rVV10's, so the difference may be a missed path's, and not the functional's.", "At the saddle of the hop in the easiest direction an atom far from the adatom has moved by 0.4 Å, so its energy probably depends on the cell's size.", "At the saddle of the hop in another direction an atom far from the adatom has moved by 0.4 Å, so its energy probably depends on the cell's size."]}, "run_times": ["r²SCAN+rVV10 relaxation of a clean slab (80 atoms): 416 s on 16 vCPUs (AMD EPYC).", "search for sites and paths on the learned potential PET-OMat-S v1.0.0 (81 atoms): 2,094 s on 8 vCPUs (Intel Xeon).", "r²SCAN+rVV10 single points that steer the search in the DFT code, 30 runs (81 atoms): 46 to 516 s each on 16 vCPUs (AMD EPYC, AMD EPYC 9755, Intel Xeon, Intel Xeon 6975P-C).", "search for sites and paths on the learned potential PET-MAD-S v1.6.0, corrected to the DFT points so far, 32 runs (81 atoms): 1,134 to 10,377 s each on 16 vCPUs (AMD EPYC, Intel Xeon).", "r²SCAN+rVV10 points that settle a minimum, and its search for lower states, in the DFT code, 2 runs (81 atoms): 707 to 1,175 s each on 16 vCPUs (Intel Xeon).", "r²SCAN+rVV10 points that settle a saddle, and its search for lower states, in the DFT code, 14 runs (81 atoms): 155 to 2,768 s each on 16 vCPUs (AMD EPYC, Intel Xeon, Intel Xeon 6975P-C).", "r²SCAN+rVV10 single point of a clean slab, with the search for lower states, in the DFT code (80 atoms): 361 s on 16 vCPUs (AMD EPYC).", "r²SCAN+rVV10 states of a free atom in the DFT code (1 atoms): 41 s on 8 vCPUs (AMD EPYC).", "r²SCAN+rVV10 single points for the adatom's vibrations in the DFT code, 3 runs (81 atoms): 238 to 376 s each on 16 vCPUs (AMD EPYC, Intel Xeon).", "rev-vdW-DF2 relaxation of a clean slab, 2 runs (80 atoms): 69 to 359 s each on 16 vCPUs (AMD EPYC).", "rev-vdW-DF2 single point of a clean slab, with the search for lower states, in the DFT code (80 atoms): 456 s on 16 vCPUs (Intel Xeon).", "rev-vdW-DF2 states of a free atom in the DFT code (1 atoms): 34 s on 8 vCPUs (AMD EPYC).", "rev-vdW-DF2 points that settle a minimum, and its search for lower states, in the DFT code, 5 runs (81 atoms): 445 to 717 s each on 16 vCPUs (AMD EPYC 9755, Intel Xeon, Intel Xeon Platinum 8488C).", "rev-vdW-DF2 points that settle a saddle, and its search for lower states, in the DFT code, 7 runs (81 atoms): 300 to 838 s each on 16 vCPUs (AMD EPYC, AMD EPYC 9755, Intel Xeon, Intel Xeon 6975P-C).", "rev-vdW-DF2 single points that steer the search in the DFT code, 19 runs (81 atoms): 129 to 353 s each on 16 vCPUs (AMD EPYC 9755, Intel Xeon 6975P-C, Intel Xeon Platinum 8375C).", "rev-vdW-DF2 single points that steer the search in the DFT code, 3 runs (81 atoms): 10 to 12 s each on one H100.", "rev-vdW-DF2 points that settle a saddle, and its search for lower states, in the DFT code, 6 runs (81 atoms): 36 to 56 s each on one H100.", "RPBE relaxation of a clean slab, 2 runs (80 atoms): 72 to 284 s each on 16 vCPUs (AMD EPYC).", "RPBE single point of a clean slab, with the search for lower states, in the DFT code (80 atoms): 777 s on 16 vCPUs (Intel Xeon).", "RPBE states of a free atom in the DFT code (1 atoms): 16 s on 8 vCPUs (AMD EPYC).", "RPBE points that settle a minimum, and its search for lower states, in the DFT code, 2 runs (81 atoms): 224 to 601 s each on 16 vCPUs (AMD EPYC, Intel Xeon).", "RPBE points that settle a saddle, and its search for lower states, in the DFT code, 10 runs (81 atoms): 258 to 1,017 s each on 16 vCPUs (AMD EPYC, AMD EPYC 9755, Intel Xeon, Intel Xeon 6975P-C, Intel Xeon Platinum 8259CL).", "RPBE single points that steer the search in the DFT code, 15 runs (81 atoms): 131 to 499 s each on 16 vCPUs (AMD EPYC 9755, Intel Xeon 6975P-C, Intel Xeon Platinum 8259CL, Intel Xeon Platinum 8488C).", "RPBE single points that steer the search in the DFT code, 6 runs (81 atoms): 11 to 23 s each on one H100.", "RPBE points that settle a saddle, and its search for lower states, in the DFT code, 11 runs (81 atoms): 33 to 51 s each on one H100.", "RPBE points that settle a minimum, and its search for lower states, in the DFT code, 2 runs (81 atoms): 37 to 41 s each on one H100."]}